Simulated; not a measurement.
{"formula": "RbCu2SnF8", "space_group": "P-1", "property": "plasma frequency and Fermi velocity", "method": {"name": "r²SCAN+U (U = 3 eV on Cu)", "program": "The DFT code and BoltzTraP2 26.3.1", "known_error": "In our tests on 28 metals, its plasma frequencies missed the measured ones by 13% in the median and were mostly too high, most of all in the magnets Fe and FeSn, at 1.7 and 2.6 times the measured."}, "notes": ["BoltzTraP2 interpolated the bands from 1616 irreducible k-points. The sums over the Fermi surface are at 300 K, without spin–orbit coupling. The plasma frequency is Drude's, unscreened. All electrons are taken to have one mean free path λ, which isn't calculated. Correlations that make electrons heavier are left out.", "These figures depend on the U, and this method can leave a real Mott insulator metallic.", "These are the figures of the magnetic order that is given, and can change much with that order.", "The remaining notes are on the crystal's structure and ground state.", "r²SCAN+U can choose the wrong magnetic order, or give one to a crystal that really has none."], "caution": "Some of these results are doubtful; see the notes after them.", "values": {"plasma_frequency_eV": 0.33, "rms_fermi_velocity_1e5_m_per_s": 0.59, "resistivity_times_mean_free_path_1e-16_ohm_m2": 295, "lowest_plasma_frequency_eV": 0.15, "highest_plasma_frequency_eV": 0.49, "resistivity_times_mean_free_path_along_best_axis_1e-16_ohm_m2": 147, "resistivity_times_mean_free_path_along_worst_axis_1e-16_ohm_m2": null, "spin_polarisation_of_current_percent": -100}, "structure": {"cell": {"a": 4.981, "b": 5.319, "c": 7.749, "alpha": 72.9, "beta": 75.35, "gamma": 76.74}, "sites": [["Rb", "1a", 0, 0, 0], ["Cu", "2i", 0.4386, 0.4704, 0.2116], ["Sn", "1b", 0, 0, 0.5], ["F", "2i", 0.1562, 0.7462, 0.708], ["F", "2i", 0.2441, 0.7949, 0.3252], ["F", "2i", 0.284, 0.2322, 0.4504], ["F", "2i", 0.4166, 0.2884, 0.0204]], "relaxed_in": "r²SCAN+U (U = 3 eV on Cu)", "starting_structure": "a calculated one from the Alexandria database"}, "ground_state": {"method": "r²SCAN+U", "program": "dft", "energy_above_hull_meV_per_atom": 103, "magnetic_order": "ferromagnetic", "kind_of_order_is_decided_in_this_method": false}, "notes_on_the_results": {"notes": ["The plasma frequency is 0.49 eV at 9° from [10−1], 0.26 at 15° from the normal to the ac plane and 0.15 at 19° from a, with a root mean square of 0.33.", "The resistivity times λ is 147 × 10⁻¹⁶ Ω m² at 7° from [10−1], 416 at 12° from the normal to the ac plane and 1000 at 20° from a, with a harmonic mean of 295. A product of over 999 isn't given as a value, since it is only rough, and the k-mesh's noise can make it far too low.", "The mean plasma frequency is 0.00 eV for the majority spin and 0.33 eV for the minority spin, which add in squares. In these sums the two spins have 0.00 and 0.19 states per eV and atom. With one relaxation time, the current's spin polarisation is 100%, in favour of the minority spin.", "A plasma frequency under 0.2 eV may be mostly the k-mesh's noise.", "The remaining notes are on the crystal's structure and ground state.", "The lowest calculated mixture of competing phases rests on the fitted energy of Cu, with which that metal's compounds are usually off by 0.1 eV for each of its atoms, and seldom by over 0.3. Alloys and other metal-rich compounds of Cu are left out in r²SCAN+U, and one of them might lower the mixture.", "The magnetic order is undecided, since the lowest states are too close to rank with confidence.", "The ground state's Fermi level lies about 0.2 eV above a gap of about 1.9 eV, with 1 electron between them for every 12 atoms, and about 0.2 eV below a gap of about 0.8 eV, with 1 hole between them for every 12 atoms.", "The crystal comes out as a metal with its U, which suits insulators: a U favours moments, and an order of charges or orbitals that would open a gap can be missed."]}, "run_times": {"this_property": ["r²SCAN+U single point with band energies, 7 runs (12 atoms, 528 k-points, spin-polarised): from 58 s (bands at 202 k-points) to 69 s (bands at 320 k-points) on 16 vCPUs (Intel Xeon), summing to 7.3 min.", "BoltzTraP2, band interpolation and Boltzmann transport, 3 runs (12 atoms, 2 bands): from 3 s (202 irreducible k-points) to 12 s (1,616 irreducible k-points) on 4 vCPUs (AMD EPYC), summing to 18 s.", "Together these used 2.0 vCPU-hours."]}}